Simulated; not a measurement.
{"formula": "NaCeIrH6", "space_group": "F-43m", "property": "electric field gradients and quadrupole couplings", "method": {"name": "r²SCAN", "program": "dft", "known_error": "In our tests on 74 crystals, none a known magnet or with a U, 83 quadrupole couplings lay typically 10% from the measured ones, but small ones can be far off, and in four salts with nearly degenerate d orbitals Fe's Mössbauer splittings were mostly 1.6 to 3 times too large."}, "notes": ["The gradients are for atoms at rest. Vzz is the tensor's principal value of largest size. A coupling is the size of eQVzz/h, for the isotope's tabulated quadrupole moment Q (Stone, IAEA, INDC(NDS)-0833, 2021).", "Spin–orbit coupling is left out, which can move the gradients at and beside Ce and Ir. In our tests it moved some heavy elements' by next to nothing, and Bi's in Bi₂Se₃ by over half.", "The gradients are those of the magnetic state, whose order, uneven filling of the orbitals or slight distortion can give a site a gradient or an asymmetry that the structure's symmetry forbids. Where it makes a site's atoms differ, the largest is given. An NQR line leaves out the hyperfine field of that order, which would split it.", "Our tests had no ²H.", "The remaining notes are on the crystal's structure and ground state.", "r²SCAN leaves the 4f electron of trivalent Ce at the Fermi level, which can make an insulator a metal. A partly filled 4f shell has several states in r²SCAN, and a calculation can end in one that is up to 0.1 eV per atom above the lowest.", "r²SCAN can give a metal moments that are too large, or that the real one lacks, and can choose the wrong order."], "caution": "Some of these results are doubtful; see the notes after them.", "values": {"sites": {"Na": {"Vzz_1e21_V_per_m2": -0.03}, "Ce": {"Vzz_1e21_V_per_m2": null}, "Ir": {"Vzz_1e21_V_per_m2": null}, "H": {"Vzz_1e21_V_per_m2": 0.86, "asymmetry": 0.32, "Vzz_axis": "along ⟨100⟩ (towards a neighbouring Ir)", "isotope": "2H", "quadrupole_coupling_size_MHz": 0.059, "highest_NQR_line_MHz": 0.049}}}, "structure": {"cell": {"a": 7.329}, "sites": [["Na", "4a", 0, 0, 0], ["Ce", "4b", 0.5, 0.5, 0.5], ["Ir", "4c", 0.25, 0.25, 0.25], ["H", "24g", 0.0182, 0.25, 0.25]], "relaxed_in": "r²SCAN", "starting_structure": "a guess, made by putting other elements into another crystal's structure, and relaxing or resizing it with learned potentials"}, "ground_state": {"method": "r²SCAN", "program": "dft", "energy_above_hull_meV_per_atom": 2, "magnetic_order": "antiferromagnetic"}, "notes_on_the_results": {"notes": ["In 10²¹ V/m², Vzz comes out as +0.19 (asymmetry 0.00) at Ce. That isn't given as a value, since the f shell may be partly filled, and this calculation can't be relied on for which of its orbitals are filled.", "In 10²¹ V/m², Vzz comes out as −0.2 (asymmetry 0.00) at Ir. That isn't given as a value, since this run lacks the harder PAW data that we use for that element.", "At Na, a coarser mesh of k-points may change the gradient by up to a quarter, or by 0.04 × 10²¹ V/m² where it is small.", "At Na the asymmetry comes out as 0.00, and 23Na's coupling and highest NQR line as 0.081 and 0.041 MHz. Only Vzz is given as a value, and it shows only that the gradient is near zero, since in a metal so small a one may be mostly the k-mesh's noise."]}, "run_times": {"this_property": ["r²SCAN single point with electric field gradients, 2 runs (18 atoms, spin-polarised): 18 s (500 k-points) and 37 s (864 k-points) on 16 vCPUs (Intel Xeon)."]}}